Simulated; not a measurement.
{"formula": "Cr2TiS4", "space_group": "C2/m", "property": "surface energy and work function", "of": {"face": "(1 0 0)", "termination": "Cr, with 2 S at 1.20 Å beneath it as cut"}, "method": {"name": "r²SCAN on a slab", "program": "dft", "known_error": "In our r²SCAN tests on four faces of Fe and Ni, work functions were 0.25 to 1.0 eV too low, and Fe's mean surface energy matched measurement; other magnets' are untested."}, "notes": ["The slab was started in the crystal's magnetic order, and no other was tried at the face.", "The surface stress is rough: in our test on one face of a metal, it went from 0.8 to 1.9 N/m with the mesh and the thickness.", "The moments are sizes, for each element's outermost atoms, however deep those lie. Each is within a sphere whose radius is about 0.4 of its atom's shortest bond, so a change in that bond at the face changes the value by that alone.", "The cut breaks 28.2 Cr–S (2.42 to 2.53 Å) and 9.4 Cr–Ti (3.04 Å) bonds per nm², for the two new faces together.", "The slab is bare and stoichiometric. A learned potential (PET-OMat) chose its cut and starting positions, from which r²SCAN relaxed it. A reconstruction may have been missed, and no other thickness was tried.", "The remaining notes are on the crystal's structure and ground state.", "r²SCAN can give a metal moments that are too large, or that the real one lacks, and can choose the wrong order."], "caution": "Some of these results are doubtful; see the notes after them.", "structure": {"cell": {"a": 13.012, "b": 3.469, "c": 6.141, "beta": 117.68}, "sites": [["Cr", "4i", 0.2639, 0, 0.2781], ["Ti", "2a", 0, 0, 0], ["S", "4i", 0.1292, 0, 0.4477], ["S", "4i", 0.3649, 0, 0.0245]], "relaxed_in": "r²SCAN", "starting_structure": "a calculated one from the Materials Project", "slab": {"atoms": 14, "thickness_A": 11.5, "surface_cell": {"a": 3.47, "b": 6.14, "gamma": 90.0}}}, "values": {"surface_energy_J_per_m2": 0.52, "work_function_eV": 5.42, "tensile_surface_stress_averaged_over_directions_N_per_m": -0.2, "outer_atoms_move_out_from_slab_middle_A": {"Cr": -2.52}, "moment_within_spheres_of_topmost_atoms_μB": {"Cr": 3.04, "Ti": 0.56}, "their_moment_within_spheres_in_the_crystal_μB": {"Cr": 2.97, "Ti": 1.08}}, "ground_state": {"method": "r²SCAN", "program": "dft", "energy_above_hull_meV_per_atom": 10, "magnetic_order": "ferromagnetic", "kind_of_order_is_decided_in_this_method": false}, "notes_on_the_results": {"notes": ["Relaxing forms new Cr–S bonds of 2.58 Å in place of severed ones.", "It moves Cr atoms by up to 2.5 Å, so the values are of a face that has rearranged, and may no longer end as it was cut.", "The remaining notes are on the crystal's structure and ground state.", "The magnetic order is undecided, since the lowest states are too close to rank with confidence.", "The gap depends on the order: in r²SCAN and on the same k-points, another state, with opposed spins and no net moment, has a gap of 0.24 eV.", "A non-collinear magnetic order, of which none was calculated, is likely to be lower.", "The ground state's bands, in r²SCAN, touch or overlap only slightly, and that functional can close a real gap."]}, "run_times": {"this_property": ["The learned potential PET-OMat, first guess at the structure, which DFT may not use (7 atoms): 11 s on 4 vCPUs (AMD EPYC).", "The learned potential PET-OMat, screening and relaxations of candidate slabs, 3 runs (at most 96 atoms): from 43 s (1 face) to 3.6 min (16 faces) on 16 vCPUs (AMD EPYC), summing to 5.3 min.", "r²SCAN relaxation in a fixed cell, 3 runs (14 atoms, 66 k-points, spin-polarised, cell with vacuum): from 31 s (7 steps) to 63 s (6 steps) on 16 vCPUs (AMD EPYC), summing to 2.3 min.", "r²SCAN single point, 6 runs (spin-polarised): from 25 s to 66 s (both of those: 14 atoms, 144 k-points, cell with vacuum) on 16 vCPUs (AMD EPYC), summing to 4.3 min.", "Together these used 3.2 vCPU-hours.", "These runs were for 3 cuts of its faces together."]}}